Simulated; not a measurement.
{"formula": "Ba3RhAu", "space_group": "P2_1/m", "property": "relaxed structure and formation energy", "method": {"name": "r²SCAN", "program": "our DFT code", "known_error": "On alloys and other crystals with few anions or none in our tests, it missed measured formation enthalpies by 0.05 eV per atom and volumes by 1.5% on average. Its competing phases and elements may have used any of our builds. Put on one zero, their energies agreed within 0.13 meV per atom in nine of ten, but about one magnetic run in fifty ended in another state."}, "notes": ["The values with spin–orbit coupling rest on a further run, with no atom moved. All the others leave it out. In our tests on six compounds, our DFT code and VASP differed by 0.01 eV per atom on average in the coupling's effect on the formation energy.", "The hull is built from a list of measured and predicted phases of these elements, in the same method. Most of those were relaxed by a learned potential and then loosely by DFT, which in a few left the potential's cell as it was.", "In our tests the cohesive energies of 22 transition metals missed by 0.4 eV per atom on average, and a compound carries its elements' errors in proportion.", "The states at the Fermi level are averaged over about 0.1 eV.", "A label such as Ba1 counts that element's sites, in the structure's order.", "The formation energy is relative to bcc Ba, fcc Rh and fcc Au.", "Our list of phases has no other structure of this formula, so none was compared."], "structure": {"cell": {"a": 9.309, "b": 4.418, "c": 9.603, "beta": 103.23}, "sites": [["Ba", "2e", 0.0666, 0.25, 0.3379], ["Ba", "2e", 0.2521, 0.25, 0.977], ["Ba", "2e", 0.6076, 0.25, 0.3604], ["Rh", "2e", 0.1828, 0.25, 0.6874], ["Au", "2e", 0.6783, 0.25, 0.7387]], "relaxed_in": "r²SCAN", "before_relaxation": {"source": "a calculated one from the Alexandria database", "space_group": "P2_1/m", "cell": {"a": 9.286, "b": 4.492, "c": 9.748, "beta": 102.56}, "sites": [["Ba", "2e", 0.0676, 0.25, 0.3385], ["Ba", "2e", 0.2565, 0.25, 0.9781], ["Ba", "2e", 0.6086, 0.25, 0.3657], ["Rh", "2e", 0.1784, 0.25, 0.6749], ["Au", "2e", 0.6749, 0.25, 0.7454]]}}, "values": {"formation_energy_eV_per_atom": -0.421, "energy_above_hull_meV_per_atom": 33, "cohesive_energy_eV_per_atom": 3.42, "band_gap_eV": 0.0, "states_at_fermi_level_per_eV_per_atom": 0.45, "unenhanced_sommerfeld_coefficient_mJ_per_K2_per_mol_of_atoms": 1.06, "density_g_per_cm3": 6.15, "volume_Å3_per_atom": 38.44, "magnetic_order": "none", "formation_energy_with_spin_orbit_eV_per_atom": -0.411, "band_gap_with_spin_orbit_eV": 0.0, "states_at_fermi_level_with_spin_orbit_per_eV_per_atom": 0.44, "dimensions_of_bonding": 3, "is_polar": false, "nearest_neighbours_Å": {"Ba–Rh": 2.71, "Ba–Au": 3.42}, "neighbours": {"Ba1": "3 Rh (2 at 3.17 and 1 at 3.28 Å) and 2 Au at 3.44 Å", "Ba2": "1 Rh at 2.71 Å and 2 Au at 3.46 Å", "Ba3": "2 Rh at 3.05 Å (93° apart) and 3 Au (2 at 3.42 and 1 at 3.54 Å)", "Rh": "6 Ba (1 at 2.71 and 5 at 3.05 to 3.28 Å) [octahedron, uneven bonds, angles 82 to 98°]", "Au": "7 Ba at 3.42 to 3.54 Å"}, "lowest_mixture_of_other_formulas": [{"formula": "Ba5RhAu2", "space_group": "Pbam", "share_of_atoms": 0.8, "formation_energy_eV_per_atom": -0.512, "structure_is_by_analogy": true}, {"formula": "BaRh", "space_group": "R-3m", "share_of_atoms": 0.2, "formation_energy_eV_per_atom": -0.223, "structure_is_from": "Alexandria"}], "energy_above_that_mixture_meV_per_atom": 33}, "notes_on_the_results": {"notes": ["DFT reaches this structure both by itself and after a learned potential has taken the relaxation's first steps. No distortion of lower symmetry was looked for, except any that an order of spins or orbitals brings, so the crystal may be unstable against one.", "No lower state came from starting with parallel spins."]}, "run_times": {"relaxation_and_ground_state": ["The learned potential PET-MAD, first guess at the structure, which DFT may not use (10 atoms): 10 s on 4 vCPUs (AMD EPYC).", "Our DFT code, r²SCAN single point, 3 runs (10 atoms): from 10 s (80 k-points, light settings) to 53 s (30 k-points, spin-polarised) on 4 vCPUs (AMD EPYC), summing to 80 s.", "Our DFT code, r²SCAN single point, 2 runs (10 atoms, 80 k-points, spin-polarised, light settings): 12 to 35 s each on 16 vCPUs.", "Our DFT code, r²SCAN relaxation, 4 runs (10 atoms): from 8 s (36 k-points, 6 steps) to 31 s (108 k-points, 11 steps) on 16 vCPUs, summing to 81 s.", "Our DFT code, r²SCAN single point with band energies (10 atoms, 120 k-points, bands at 184 k-points): 16 s on 16 vCPUs (AMD EPYC).", "Our DFT code, r²SCAN single point with density of states (10 atoms, 48 k-points, 384-point k-mesh for the density of states): 10 s on 16 vCPUs (AMD EPYC).", "Our DFT code, r²SCAN+SOC single point with density of states (10 atoms, 48 k-points, 384-point k-mesh for the density of states): 57 s on 16 vCPUs (AMD EPYC).", "Together these used 62 vCPU-minutes."]}}